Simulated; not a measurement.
{"subject": "A step of wet etching: the Si–H bond of Si(SiH₃)(PH₂)(OH)–H, attacked in water by water, with 3 further water molecules", "context": "The cluster is a free molecule that stands for one site of silicon with phosphorus, with no lattice to hold it. The etchant is met in rinses and every aqueous bath. Clusters and etchants are crossed systematically, so this needn't be a workable etch, and one step's rate isn't a film's etch rate.", "cluster_smiles": "O[Si:1]([SiH3])(P)[H:2]", "etchant_smiles": "[OH2:3]", "numbered_atoms": "1 is the centre, 2 leaves it, and 3 or an atom like it attacks. Protons on N, O, S and halogens are free to move, so the names are of the starting forms.", "total_charge": 0, "method": {"search": "A learned potential (OrbMol-v2), with a correction for the solvent that we fitted to DFT, searched at random for the complexes, intermediates and saddles, with protons passing directly or by way of the other molecules. It kept only paths on which the named etchant breaks the named bond, though a water may bind the centre too, and which leave the cluster's other bonds whole. So an attack by another of the molecules, on another bond or on a capping group may be faster. Most of that search ran on a quicker network that we taught to copy the potential, which then refined the lowest. All structures are closed shells, so no path by way of radicals, or of the solid's own electrons and holes, was searched.", "structures_and_vibrations": "B3LYP-D4 in PySCF, in a C-PCM continuum of water with SMD's radii (but at least 2 Å for metals), then converged the lowest candidates, followed each saddle downhill to both its ends by relaxations in short steps, and gave the vibrations, by differences of its forces. Its basis is def2-SVP on H to F, and def2-TZVP on heavier atoms without the main groups' f functions, with diffuse functions on N, chalcogens and halogens. Every structure, vibration and energy here is from DFT or beyond. ", "energies": "Final energies are single points by PySCF, in the def2-TZVPD basis with density fitting, in SMD's continuum of water at 25 °C, with SMD18's radii for Br and I and at least 2 Å for each metal. Elements past Kr have def2's scalar-relativistic core potentials, and there is no other relativity, no spin–orbit coupling and no counterpoise correction. The second continuum is C-PCM, with 1.2 times the van der Waals radii (1.32 Å for H, and at least 2.4 Å for metals) and no surface tensions. The values in a vacuum are on the same structures. There most ions with two or more negative charges don't bind their last electrons, which only the basis holds in. CCSD(T) is a composite estimate of its basis limit in a vacuum, with ωB97M-V's solvation energy added: Hartree–Fock in quadruple zeta, MP2's correlation extrapolated from triple and quadruple zeta (both by PySCF), and Psi4's DLPNO-CCSD(T) less its local MP2 in triple zeta, with its normal cut-offs, but for a tight one on pairs and looser ones on triples. The bases are jun-cc-pV(n+d)Z for H, B to F and Al to Cl, cc-pwCVnZ for the d block, and aug-cc-pwCVnZ less its highest diffuse shell for the heavier p block, with core potentials from Cu on. The d block's outer cores and the heavier p block's d shells are correlated, and other cores are frozen. On 14 small reactions of ours, the local approximation was 0.014 eV (0.6% of their mean size) from canonical CCSD(T) on average, and at most 0.04 eV (3%), and bound every complex a little too weakly.", "charges_and_bond_orders": "Charges, Wiberg's bond orders (both in intrinsic atomic orbitals) and frontier levels are ωB97M-V's in SMD. Atoms are numbered by their lines in that point's own structure, and angles are in degrees.", "free_energies": "A free energy adds to each method's energy the zero-point and thermal terms of a rigid rotor and harmonic oscillator, with Grimme's free-rotor entropy for soft modes, at 1 mol/L. Each state is the lowest arrangement that was found for it, with no symmetry number or entropy of conformers, so values are for one bond. Changes of conformer and of hydrogen bonds, the moves of protons away from an intermediate's centre or within the reactants' and products' complexes, and a metal's uptake of water are all taken to be fast.", "barriers_and_rates": "The barrier is the largest rise in free energy along the path, from the separate reactants, their complex, or any intermediate that is reached before that rise's top. B3LYP-D4, with estimated thermal terms, judges which minima off the path are so reached. But where such a minimum seemed deep enough to raise the barrier, and its way in lay within about 30 kJ/mol of that top, ωB97M-V at 25 °C settles it for all methods. Every method's barrier is along the path that is lowest by ωB97M-V, which needn't be its own lowest. Rates are Eyring's, with no tunnelling or recrossing. The continuum is that of pure water at 25 °C at every temperature, which is a rough stand-in for a hot or concentrated bath, and its own entropy is counted in the energy. Bringing molecules together costs a gas's entropy here, so a barrier from the separate reactants probably grows too fast with temperature, by roughly 15 kJ/mol in 100 K, and these rates give no reliable activation energy."}, "known_errors": "These calculations missed their check against measurements, in every method. On 31 measured rates of molecules in water, ωB97M-V's barriers are 13 kJ/mol (17%) off on average, which is over a hundredfold in rate. It orders 49 of 53 clearly different pairs of molecules' rates rightly, but its differences are about as far off as the measured ones are large. Against 19 etch rates of Si, Ge and their compounds, each taken as one site's barrier, it's 27 kJ/mol (30%) off, and orders only 16 of 21 clear pairs rightly, so it doesn't predict selectivities. Its 22 activation energies are 30 kJ/mol (51%) too low on average. No molecule tested an oxidation, fluoride's attack on Si, or any bond of Si or Ge but Si–O, and nothing tested HfO₂, ZrO₂, a low-k film or any III–V compound but AlN. For Si–Si and Si–H bonds, ωB97M-V's barriers are 4 kJ/mol (5%) off on average against five etch rates of silicon, in baths with no oxidant. In our own tests, three new searches in place of the one, with an earlier and less thorough way of following them up, moved 102 barriers by 4 kJ/mol (6%) on average, 13 of them by over 10, and by at most 26. Converging and vibrating the structures again in a triple-zeta basis on every atom moved 21 smaller cases' barriers by 1.2 kJ/mol (1.4%) on average, and by at most 4. The forces leave out the grid's response. Adding it, on a finer grid, moved 34 structures' free energies by 0.3 kJ/mol on average (0.4% of a typical barrier), and by at most 3.", "separate_reactants": {"about": "The zero of every level is the cluster alone at 1 mol/L, and the etchant together with its waters at 13.8 mol/L, which is pure water's 55.3 shared among such clusters, each in the continuum.", "cluster": {"centre": "Si2", "centre's_charge": 0.83, "centre's_neighbours": [{"atoms": "Si2–H6", "group": "H, which leaves", "length_ang": 1.489, "bond_order": 0.89, "charge": -0.17}, {"atoms": "Si2–O1", "group": "OH", "length_ang": 1.669, "bond_order": 0.74, "charge": -0.91, "hydrogen_bonds_accepted": 0, "angle_from_the_leaving_atom": 110}, {"atoms": "Si2–Si3", "group": "SiH₃", "length_ang": 2.346, "bond_order": 0.97, "charge": 0.37, "angle_from_the_leaving_atom": 111}, {"atoms": "Si2–P4", "group": "PH₂", "length_ang": 2.266, "bond_order": 0.98, "charge": -0.17, "angle_from_the_leaving_atom": 106}], "highest_filled_eV": -9.307, "lowest_empty_eV": 0.944}, "etchant_with_its_waters": {"molecules": "4 H₂O", "highest_filled_eV": -11.552}}, "mechanism": "associative: the centre takes a new group, and the bond breaks afterwards", "lowest_path_found": [{"point": "the reactants' complex", "molecules": "Si₂H₇PO + 4 H₂O", "free_energy_at_25_C_kJ_per_mol": {"ωB97M-V": 13.1, "PBE0-D3(BJ)": 6.8, "r²SCAN-D4": 8.0, "LC-ωPBE-D3(BJ)": 11.4, "CCSD(T)": 14.7, "ωB97M-V in C-PCM": 13.6}, "energy_without_thermal_terms_by_ωB97M-V_kJ_per_mol": -29.4, "centre": "Si2", "centre's_charge": 0.83, "centre's_neighbours": [{"atoms": "Si2–H5", "group": "H, which leaves", "length_ang": 1.49, "bond_order": 0.9, "charge": -0.16}, {"atoms": "Si2–O1", "group": "OH", "length_ang": 1.662, "bond_order": 0.76, "charge": -0.9, "hydrogen_bonds_accepted": 1, "angle_from_the_leaving_atom": 111}, {"atoms": "Si2–Si3", "group": "SiH₃", "length_ang": 2.344, "bond_order": 0.96, "charge": 0.36, "angle_from_the_leaving_atom": 112}, {"atoms": "Si2–P4", "group": "PH₂", "length_ang": 2.274, "bond_order": 0.94, "charge": -0.17, "angle_from_the_leaving_atom": 106}], "imaginary_modes_counted_as_real_per_cm": ["6i"]}, {"point": "saddle 1", "what": "Between the two ends of its descents, Si2–O7 forms, H16 moves from O6 to O8 and H18 moves from O7 to O6.", "unstable_mode_per_cm": "604i", "that_mode_mostly_changes": ["O8–H16", "O6–H16"], "free_energy_at_25_C_kJ_per_mol": {"ωB97M-V": 80.6, "PBE0-D3(BJ)": 71.2, "r²SCAN-D4": 65.2, "LC-ωPBE-D3(BJ)": 79.8, "CCSD(T)": 91.1, "ωB97M-V in C-PCM": 87.7}, "energy_without_thermal_terms_by_ωB97M-V_kJ_per_mol": 37.6, "note": "By ωB97M-V, with the thermal terms, it lies under a neighbouring minimum, and so is no barrier from that side.", "centre": "Si2", "centre's_charge": 1.0, "centre's_neighbours": [{"atoms": "Si2–H5", "group": "H, which leaves", "length_ang": 1.494, "bond_order": 0.86, "charge": -0.2}, {"atoms": "Si2–O1", "group": "OH", "length_ang": 1.72, "bond_order": 0.65, "charge": -0.87, "hydrogen_bonds_accepted": 1, "angle_from_the_leaving_atom": 119}, {"atoms": "Si2–Si3", "group": "SiH₃", "length_ang": 2.354, "bond_order": 0.92, "charge": 0.29, "angle_from_the_leaving_atom": 121}, {"atoms": "Si2–P4", "group": "PH₂", "length_ang": 2.493, "bond_order": 0.65, "charge": -0.39, "angle_from_the_leaving_atom": 86}, {"atoms": "Si2–O7", "group": "OH", "length_ang": 1.814, "bond_order": 0.48, "charge": -0.87, "hydrogen_bonds_accepted": 1, "angle_from_the_leaving_atom": 92}], "other_changing_bonds": [{"atoms": "O6–H16", "length_ang": 1.179, "bond_order": 0.45}, {"atoms": "O6–H18", "length_ang": 1.049, "bond_order": 0.61}, {"atoms": "O7–H18", "length_ang": 1.477, "bond_order": 0.22}, {"atoms": "O8–H16", "length_ang": 1.244, "bond_order": 0.39}]}, {"point": "intermediate 1", "what": "an adduct", "molecules": "Si₂H₈PO₂⁻ + H₃O⁺ + 2 H₂O", "free_energy_at_25_C_kJ_per_mol": {"ωB97M-V": 83.2, "PBE0-D3(BJ)": 76.1, "r²SCAN-D4": 71.9, "LC-ωPBE-D3(BJ)": 84.7, "CCSD(T)": 92.1, "ωB97M-V in C-PCM": 91.3}, "energy_without_thermal_terms_by_ωB97M-V_kJ_per_mol": 31.3, "centre": "Si2", "centre's_charge": 1.01, "centre's_neighbours": [{"atoms": "Si2–H5", "group": "H, which leaves", "length_ang": 1.494, "bond_order": 0.86, "charge": -0.2}, {"atoms": "Si2–O1", "group": "OH", "length_ang": 1.732, "bond_order": 0.62, "charge": -0.85, "hydrogen_bonds_accepted": 1, "angle_from_the_leaving_atom": 118}, {"atoms": "Si2–Si3", "group": "SiH₃", "length_ang": 2.352, "bond_order": 0.92, "charge": 0.29, "angle_from_the_leaving_atom": 122}, {"atoms": "Si2–P4", "group": "PH₂", "length_ang": 2.519, "bond_order": 0.63, "charge": -0.41, "angle_from_the_leaving_atom": 85}, {"atoms": "Si2–O8", "group": "OH", "length_ang": 1.781, "bond_order": 0.52, "charge": -0.91, "hydrogen_bonds_accepted": 1, "angle_from_the_leaving_atom": 94}], "imaginary_modes_counted_as_real_per_cm": ["26i"]}, {"point": "saddle 2", "what": "Between the two ends of its descents, Si2–H5 breaks and H21 moves from O6 to H5.", "unstable_mode_per_cm": "913i", "that_mode_mostly_changes": ["H5–H21", "O6–H21", "Si2–H5"], "free_energy_at_25_C_kJ_per_mol": {"ωB97M-V": 101.5, "PBE0-D3(BJ)": 86.3, "r²SCAN-D4": 76.4, "LC-ωPBE-D3(BJ)": 99.2, "CCSD(T)": 110.7, "ωB97M-V in C-PCM": 107.0}, "energy_without_thermal_terms_by_ωB97M-V_kJ_per_mol": 60.9, "centre": "Si2", "centre's_charge": 1.09, "centre's_neighbours": [{"atoms": "Si2–H5", "group": "H, which leaves", "length_ang": 1.796, "bond_order": 0.38, "charge": -0.31}, {"atoms": "Si2–O1", "group": "OH", "length_ang": 1.732, "bond_order": 0.59, "charge": -0.95, "hydrogen_bonds_accepted": 0, "angle_from_the_leaving_atom": 176}, {"atoms": "Si2–Si3", "group": "SiH₃", "length_ang": 2.345, "bond_order": 0.9, "charge": 0.31, "angle_from_the_leaving_atom": 79}, {"atoms": "Si2–P4", "group": "PH₂", "length_ang": 2.283, "bond_order": 0.87, "charge": -0.2, "angle_from_the_leaving_atom": 82}, {"atoms": "Si2–O7", "group": "OH", "length_ang": 1.699, "bond_order": 0.67, "charge": -0.87, "hydrogen_bonds_accepted": 1, "angle_from_the_leaving_atom": 84}], "other_changing_bonds": [{"atoms": "H5–H21", "length_ang": 1.086, "bond_order": 0.32}, {"atoms": "O6–H21", "length_ang": 1.153, "bond_order": 0.49}]}, {"point": "the products' complex", "molecules": "Si₂H₇PO₂ + H₂ + 3 H₂O", "free_energy_at_25_C_kJ_per_mol": {"ωB97M-V": -63.6, "PBE0-D3(BJ)": -60.1, "r²SCAN-D4": -69.3, "LC-ωPBE-D3(BJ)": -61.4, "CCSD(T)": -62.6, "ωB97M-V in C-PCM": -65.0}, "energy_without_thermal_terms_by_ωB97M-V_kJ_per_mol": -87.5, "centre": "Si2", "centre's_charge": 1.2, "centre's_neighbours": [{"atoms": "Si2–H5", "group": "H₂, which leaves", "length_ang": 4.563, "bond_order": 0, "charge": -0.0}, {"atoms": "Si2–O1", "group": "OH", "length_ang": 1.651, "bond_order": 0.77, "charge": -0.93, "hydrogen_bonds_accepted": 0}, {"atoms": "Si2–Si3", "group": "SiH₃", "length_ang": 2.343, "bond_order": 0.94, "charge": 0.35}, {"atoms": "Si2–P4", "group": "PH₂", "length_ang": 2.276, "bond_order": 0.87, "charge": -0.21}, {"atoms": "Si2–O8", "group": "OH", "length_ang": 1.649, "bond_order": 0.78, "charge": -0.93, "hydrogen_bonds_accepted": 0}]}], "barrier": {"at_25_C_kJ_per_mol": {"ωB97M-V": 101.5, "PBE0-D3(BJ)": 86.3, "r²SCAN-D4": 76.4, "LC-ωPBE-D3(BJ)": 99.2, "CCSD(T)": 110.7, "ωB97M-V in C-PCM": 107.0}, "range_over_the_methods_kJ_per_mol": 34.3, "that_range_as_percent_of_ωB97M-V's_barrier": 34, "by_ωB97M-V_it_runs": "from the separate reactants to saddle 2", "its_parts_by_ωB97M-V_kJ_per_mol": {"energy_in_a_vacuum": 60.8, "the_continuum": 0.1, "zero_point_energy": -5.2, "thermal_enthalpy": -2.5, "minus_T_times_entropy": 48.4}, "the_same_rise_by_the_structures'_B3LYP-D4_kJ_per_mol": 106.1}, "rates": [{"celsius": 25, "barrier_by_ωB97M-V_kJ_per_mol": 101.5, "log10_of_the_rate_per_second_in_pure_water": {"ωB97M-V": -5.0, "PBE0-D3(BJ)": -2.3, "r²SCAN-D4": -0.6, "LC-ωPBE-D3(BJ)": -4.6, "CCSD(T)": -6.6, "ωB97M-V in C-PCM": -6.0}}, {"celsius": 80, "barrier_by_ωB97M-V_kJ_per_mol": 110.9, "log10_of_the_rate_per_second_in_pure_water": {"ωB97M-V": -3.5, "PBE0-D3(BJ)": -1.3, "r²SCAN-D4": 0.2, "LC-ωPBE-D3(BJ)": -3.2, "CCSD(T)": -4.9, "ωB97M-V in C-PCM": -4.3}}, {"celsius": 160, "barrier_by_ωB97M-V_kJ_per_mol": 124.5, "log10_of_the_rate_per_second_in_pure_water": {"ωB97M-V": -2.1, "PBE0-D3(BJ)": -0.2, "r²SCAN-D4": 1.0, "LC-ωPBE-D3(BJ)": -1.8, "CCSD(T)": -3.2, "ωB97M-V in C-PCM": -2.7}}], "net_reaction": {"about": "That bond's reaction with the neutral reagent, between separate molecules in the continuum with no explicit water, each at 1 mol/L but for water, which is pure. Against eight measured equilibria, ωB97M-V's net reactions are 28 kJ/mol (109%) too favourable for the four in which HF replaces a borate's OH, and 6 (47%) off on average for the rest.", "smiles": "O + O[SiH]([SiH3])P >> O[Si](O)([SiH3])P + [H][H]", "free_energy_at_25_C_kJ_per_mol": {"ωB97M-V": -79.2, "PBE0-D3(BJ)": -71.3, "r²SCAN-D4": -83.9, "LC-ωPBE-D3(BJ)": -75.1, "CCSD(T)": -77.6, "ωB97M-V in C-PCM": -86.7}, "energy_without_thermal_terms_by_ωB97M-V_kJ_per_mol": -67.0}, "other_saddles_or_held_points": {"about": "These are the structures' own B3LYP-D4 energies, with no thermal terms, above the reactants' complex. None is on the paths above.", "list": [{"between": ["the reactants' complex", "an adduct"], "is_a_saddle": true, "energy_kJ_per_mol": 86.9, "changing_bonds_ang": ["O–H 1.23", "O–H 1.18", "O–H 1.03", "O–H 1.54"]}, {"between": ["the products' complex", "an adduct"], "is_a_saddle": true, "energy_kJ_per_mol": 108.9, "changing_bonds_ang": ["Si–H 1.70", "H–H 1.12", "O–H 1.12", "O–H 1.04", "O–H 1.51"]}, {"between": ["the reactants' complex", "the products' complex"], "is_a_saddle": true, "energy_kJ_per_mol": 115.6, "changing_bonds_ang": ["Si–H 1.75", "H–H 1.17", "O–H 1.48", "O–H 1.05", "O–H 1.10"]}]}, "starts_in_the_search": 9280, "series": ["Si(SiH₃)(OH)R–H, in which what changes is the group R on the centre", "Si(SiH₃)(PH₂)(OH)–H with each etchant"], "structures_ang": {"the separate cluster": ["O -1.506 -0.118 1.108", "Si 0.086 -0.222 0.619", "Si 0.532 1.762 -0.550", "P 0.553 -2.002 -0.704", "H -1.890 -0.876 1.577", "H 0.977 -0.358 1.804", "H 1.969 1.801 -0.930", "H 0.224 2.951 0.287", "H -0.291 1.823 -1.787", "H -0.563 -1.811 -1.563", "H -0.093 -2.950 0.138"], "the reactants' complex": ["O -1.369 0.300 0.619", "Si -0.678 -1.007 1.377", "Si 0.365 -0.184 3.308", "P 0.787 -2.033 -0.027", "H -1.709 -2.032 1.703", "O -2.460 -0.085 -1.758", "O 1.602 1.280 -2.136", "O -0.165 -0.554 -3.140", "O 0.327 2.392 0.016", "H -1.824 0.162 -0.267", "H 1.405 0.806 2.919", "H 1.022 -1.303 4.033", "H -0.598 0.481 4.229", "H 1.864 -1.137 0.210", "H 1.199 -2.988 0.944", "H -2.890 0.710 -2.108", "H -1.655 -0.221 -2.325", "H 1.193 1.687 -1.330", "H 2.395 0.826 -1.813", "H 0.490 0.101 -2.785", "H 0.102 -1.396 -2.738", "H 0.902 2.514 0.788", "H -0.304 1.682 0.281"], "saddle 1": ["O -1.254 -0.922 -0.818", "Si -1.629 0.311 0.320", "Si 0.058 1.165 1.723", "P -2.134 -1.352 2.108", "H -3.052 0.741 0.472", "O 0.920 1.657 -2.098", "O -1.316 1.579 -0.939", "O 1.211 -0.729 -1.861", "O 2.907 -1.216 0.158", "H -1.385 -1.810 -0.452", "H 0.934 0.056 2.208", "H 0.963 2.192 1.125", "H -0.549 1.782 2.937", "H -3.097 -2.112 1.382", "H -1.089 -2.306 1.933", "H 1.164 0.507 -2.004", "H 1.553 2.160 -1.558", "H -0.008 1.709 -1.613", "H -1.996 1.622 -1.630", "H 0.298 -0.918 -1.499", "H 3.190 -2.142 0.217", "H 2.466 -1.039 1.005", "H 1.845 -0.936 -1.117"], "intermediate 1": ["O 0.961 0.856 1.189", "Si 0.089 1.706 -0.042", "Si -1.571 0.575 -1.267", "P -1.724 2.301 1.601", "H 0.288 3.182 -0.149", "O 1.958 -1.201 -1.755", "O -0.831 -2.804 1.029", "O 1.354 1.325 -1.236", "O 1.451 -1.616 0.695", "H 0.532 0.924 2.057", "H -1.112 -0.210 -2.452", "H -2.596 1.538 -1.763", "H -2.293 -0.383 -0.377", "H -0.883 2.903 2.583", "H -1.890 1.088 2.333", "H 1.663 -1.577 -0.320", "H 1.305 -1.575 -2.367", "H -0.926 -3.611 0.497", "H -1.548 -2.221 0.727", "H 1.723 -0.228 -1.668", "H 2.203 1.767 -1.071", "H 1.282 -0.634 0.952", "H 0.564 -2.104 0.807"], "saddle 2": ["O -0.372 -2.671 1.143", "Si -0.177 -0.966 0.910", "Si -0.151 -0.114 3.094", "P -2.013 -0.566 -0.388", "H 0.110 0.778 0.591", "O 0.770 1.950 -1.198", "O 1.309 -1.182 0.118", "O 2.819 0.371 -1.501", "O -1.009 1.266 -3.025", "H -1.190 -2.928 1.593", "H -0.508 -1.075 4.181", "H -1.102 1.029 3.188", "H 1.204 0.419 3.420", "H -2.927 -1.521 0.130", "H -2.506 0.539 0.351", "H -1.511 0.605 -2.503", "H 0.096 1.750 -1.923", "H 1.570 -2.116 0.079", "H 2.332 -0.278 -0.930", "H 2.892 -0.053 -2.370", "H 0.408 1.362 -0.275", "H -1.655 1.958 -3.240", "H 1.612 1.443 -1.445"], "the products' complex": ["O -1.270 1.455 0.570", "Si 0.040 0.809 1.340", "Si 0.524 2.158 3.194", "P 1.724 0.712 -0.188", "H 1.405 -2.506 -1.483", "O -1.982 -0.110 -1.543", "O -1.299 -2.318 -0.022", "O -0.245 -0.722 1.883", "O 0.224 -0.127 -3.144", "H -1.591 0.977 -0.238", "H 0.825 3.543 2.742", "H 1.718 1.627 3.904", "H -0.613 2.210 4.154", "H 2.066 2.089 -0.122", "H 2.736 0.269 0.702", "H -2.809 0.012 -2.034", "H -1.253 -0.102 -2.216", "H -0.593 -2.755 -0.523", "H -1.637 -1.616 -0.628", "H -0.595 -1.378 1.220", "H 1.330 -3.236 -1.689", "H 0.425 -1.025 -3.454", "H 0.868 0.032 -2.424"]}, "run_times": ["search by a learned potential (OrbMol-v2) plus a model of solvation, 4 runs (11 to 23 atoms): 25 to 1,161 s each on 16 vCPUs (AMD EPYC).", "convergence of saddles, with the descents to their ends, by B3LYP-D4 in C-PCM water, in PySCF, 5 runs (23 atoms): 445 to 955 s each on 8 vCPUs (AMD EPYC).", "relaxation of the lowest candidates by B3LYP-D4 in C-PCM water, in PySCF, 3 runs (23 atoms): 356 to 635 s each on 8 vCPUs (AMD EPYC).", "vibrations by B3LYP-D4 in C-PCM water, in PySCF, 5 runs (23 atoms): 441 to 612 s each on 16 vCPUs (AMD EPYC, Intel Xeon).", "def2-TZVPD single points in PySCF, in four functionals in SMD water, and in ωB97M-V also in C-PCM and a vacuum, 13 runs (2 to 23 atoms): 5 to 759 s each on 4 vCPUs (AMD EPYC, Intel Xeon).", "relaxation of the lowest candidates by B3LYP-D4 in C-PCM water, in PySCF, 5 runs (2 to 12 atoms): 12 to 145 s each on 4 vCPUs (AMD EPYC).", "vibrations by B3LYP-D4 in C-PCM water, in PySCF, 5 runs (2 to 12 atoms): 4 to 288 s each on 4 vCPUs (AMD EPYC, Intel Xeon).", "search by a learned potential (OrbMol-v2) plus a model of solvation, 2 runs (2 to 3 atoms): 10 to 13 s each on 4 vCPUs (AMD EPYC)."]}